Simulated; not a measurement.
{"formula": "MnFe3Te4", "space_group": "Cm", "property": "refractive index and optical absorption", "method": {"name": "r²SCAN by independent particles, moved to HSE06's gap, without excitons, local fields, phonons or spin–orbit coupling", "program": "dft", "known_error": "We have no test on magnets, and in our tests on 54 other crystals with direct gaps over 1.2 eV, it missed the refractive index measured below the gap by 3% on average."}, "notes": ["HSE06 can open a false gap in a magnetic chalcogenide, pnictide or intermetallic compound of V, Cr, Fe, Co or Ni that is really a metal, or make a real gap far too wide: in one of our tests three times the measured one.", "The onsets share the error of HSE06's gap. In our tests on 44 magnetic insulators of 3d metals, HSE06 missed the measured gap, mostly an edge of absorption, by 0.7 eV on average, and was usually too wide.", "The remaining notes are on the crystal's structure and ground state.", "r²SCAN's large moments can open a gap in a chalcogenide or pnictide of Fe, Co or Ni that is really a metal, as FeSe is, though a real gap may also be over twice as wide.", "r²SCAN can choose the wrong magnetic order, or give one to a crystal that really has none."], "caution": "Some of these results are doubtful; see the notes after them.", "values": {"refractive_index_at_long_wavelengths": 3.06, "electronic_permittivity": 9.37, "refractive_index_at_589_nm": 3.47, "refractive_index_at_589_nm_by_polarisation": {"along c": 3.0, "along a": 3.45, "along b": 3.92}, "birefringence_at_long_wavelengths": 0.077, "birefringence_at_589_nm": 0.922, "abbe_number": null, "onset_of_direct_absorption_at_1_per_μm_eV": 1.55, "onset_above_band_gap_eV": 0.2, "onset_of_direct_absorption_at_10_per_μm_eV": 1.78, "direct_absorption_at_589_nm_per_μm": 19, "efficiency_of_an_ideal_solar_cell_0.5_μm_thick_by_direct_absorption_percent": 26.4}, "structure": {"cell": {"a": 8.335, "b": 8.451, "c": 6.155, "beta": 91.94}, "sites": [["Mn", "2a", 0, 0, 0], ["Fe", "2a", 0.0187, 0, 0.5086], ["Fe", "4b", 0.2696, 0.2561, 0.0052], ["Te", "2a", 0.2694, 0, 0.2554], ["Te", "2a", 0.7511, 0, 0.2734], ["Te", "4b", 0.0135, 0.2598, 0.742]], "relaxed_in": "r²SCAN", "starting_structure": "a guess, made by putting other elements into a known structure and scaling its cell"}, "ground_state": {"method": "r²SCAN", "program": "dft", "energy_above_hull_meV_per_atom": 102, "magnetic_order": "antiferromagnetic", "kind_of_order_is_decided_in_this_method": false}, "notes_on_the_results": {"notes": ["Every transition is moved up by 1.14 eV, which makes the least direct gap 1.51 eV, as in HSE06. The band gap in HSE06 is 1.34 eV, and without phonons nothing is absorbed between the two.", "The transition across r²SCAN's least direct gap is weak: its Kane energy 2|p|²/m is 0.02 eV, as a mean over polarisations. No transition at that point up to 3.0 eV higher has a mean Kane energy of 1 eV.", "Some polarisation reaches 1 per μm at 1.51 eV, and at 1.67 eV all of them do, a spread of 0.16 eV. The first polarisation lies along b and the last at 43° from a, 90° apart.", "Up to 9 eV, the mean ε₂, smoothed, has peaks of 6.8 at 2.3 eV, 11 at 3.6 eV and 8.4 at 7.5 eV.", "Light of 589 nm lies above the direct gap, so the index there is the real part of a complex one, which we haven't tested and which can change fast with the wavelength. The mean index doesn't rise from 656 nm to 486, where it is 3.66 and 3.23, so it has no Abbe number.", "Sunlight (AM1.5G) offers 34.9 mA/cm² above the band gap of 1.34 eV, of which a film 500 nm thick on a mirror, with no reflection at its front, absorbs 27.5 by direct transitions. With only the radiative loss of a perfect absorber with that gap, a film's efficiency would be 26.4%. That is as uncertain as the absorption near the edge.", "The shift exceeds the gap that it corrects, so the strength of the absorption near the edge is uncertain. Where that absorption is strong, the index is uncertain too, even at long wavelengths. In a magnet one shift for all transitions is crude, and those within an ion's own shell, which colour many such crystals, are missing. If p, d or f levels of Te form a band edge, spin–orbit coupling mixes them, which can brighten a weak or forbidden transition, though not one that parity forbids, and can shrink the spread between polarisations.", "The remaining notes are on the crystal's structure and ground state.", "The crystal's relaxation began in space group P-43m with 8 atoms in the primitive cell, and didn't keep that symmetry.", "The magnetic order is undecided, since the states that were compared may fill their orbitals differently."]}, "run_times": {"this_property": ["HSE06 single point with band energies (16 atoms, 16 k-points, bands at 3 k-points, spin-polarised): 2.1 min on 16 vCPUs (AMD EPYC).", "r²SCAN single point with independent-particle optics, 2 runs (16 atoms, 96 k-points, spin-polarised): 2.9 min (1 k-point for the optics, 61 empty bands) and 33 min (118 empty bands) on 16 vCPUs (AMD EPYC).", "Together these used 10 vCPU-hours."]}}